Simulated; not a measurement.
{"property": "energy of a planar fault in a random alloy", "host": "CdTe", "host_structure": "zinc-blende", "alloy": "Cd(1−x)Mg(x)Te at x = 0.25", "fault": "intrinsic stacking fault on (1 1 1)", "series": ["The intrinsic stacking fault on (1 1 1) in zinc-blende Cd(1−x)Mg(x)Te"], "definition": "The energy is the excess over the same cell before it slips, for each unit of area. It's the mean over six planes, each slipped in turn in its three directions, with no atoms changing places, and so with no segregation. The alloy is taken as random, in the host's structure, and needn't be stable so.", "method": "r²SCAN, with plane waves and PAW, in a leaning periodic cell of 144 atoms with no vacuum, and one fault in its 23 Å. The cell is a special quasirandom one of our own making, with as many guests in each plane, annealed so that their pairs, and the changes in those on slipping, are near a random alloy's. Its volume and atoms were relaxed. After each slip the atoms and the cell's height relaxed again. The plane waves faded out smoothly about a cutoff of 390 eV, with Gaussian smearing of 0.02 eV, and energies are taken to zero width. The k-mesh was 2×2×1, shifted off Γ. The DFT code's search for lower electronic states ran on each final structure, and included magnetic ones. HSE06 and PBEsol repeated every slip as single points on r²SCAN's structures, at 300 and 300 eV. The structures were scaled by 0.990 for PBEsol, which brings the pure host to that functional's own volume. There is no spin–orbit coupling, and no vibration or temperature. r²SCAN took 3 such cells, from different seeds, and the energy is their mean. The other methods took the first alone, and add r²SCAN's change from that to the mean. The details below are the first's.", "known_errors": "The changes from the pure host missed their check against six measured alloys, of Cu, Ag, Ni and Ge. All fell, as measured, but five fell too far, and the median error was 91% (19 mJ/m²). In Cu that can take the energy below zero, where the measured ones stay positive. The one semiconductor was GeSi, whose measured change is within its own error. Real alloys needn't be random. Denser k-meshes moved three metallic alloys' energies by about 2 mJ/m² or less, which is up to a third of a small one. Six pure metals in this short cell were within 3 mJ/m² of their own records, which is 16% for Ag. Dilute cells from different seeds can be alike, and then understate the error.", "fault_energy_mJ_per_m2": {"r2SCAN": 6.2, "HSE06": 6.0, "PBEsol": 7.1}, "agreement": "The methods agree on the sign. They span 1.1, or 17% of their mean size.", "by_cell_r2SCAN_mJ_per_m2": [6.2, 6.2, 6.2], "by_slip_mJ_per_m2": {"r2SCAN": [6.3, 6.1, 6.0, 6.1, 6.2, 6.3, 6.1, 6.0, 6.1, 6.3, 6.4, 5.8, 6.1, 6.4, 6.2, 6.2, 6.1, 6.2], "HSE06": [6.1, 6.0, 5.9, 5.9, 6.0, 6.1, 6.0, 6.0, 6.0, 6.2, 6.2, 5.8, 6.0, 6.2, 6.1, 6.1, 6.0, 6.1], "PBEsol": [7.3, 7.0, 6.9, 6.9, 7.3, 7.5, 6.9, 7.1, 7.0, 7.5, 7.4, 6.4, 6.9, 7.5, 7.2, 7.2, 6.9, 7.1]}, "standard_deviation_of_single_slips_r2SCAN_mJ_per_m2": 0.1, "at_the_fault_r2SCAN": {"on_the_coarser_mesh_mJ_per_m2": 6.2, "expansion_along_the_normal_ang": 0.014, "bonds_across_a_plane": {"Cd–Te": {"count": 27.0, "mean_ang": 2.841}, "Mg–Te": {"count": 9.0, "mean_ang": 2.801}}}, "before_the_slip_r2SCAN": {"a_ang": 6.534, "a_over_the_host's": 0.9964, "bonds_in_the_cell": {"Cd–Te": {"count": 216.0, "mean_ang": 2.839}, "Mg–Te": {"count": 72.0, "mean_ang": 2.8}}, "mean_bader_charges_e": {"Cd": 0.62, "Mg": 1.6, "Te": -0.87}, "cell_ang": [[13.861, -8.003, 0.0], [0.0, 16.006, 0.0], [0.0, 0.0, 22.635]], "atoms_ang": ["Cd 2.303 1.341 0.478", "Cd 4.619 5.353 0.458", "Cd 6.927 1.345 0.465", "Cd 9.233 5.351 0.460", "Cd 11.568 1.326 0.478", "Cd 0.009 13.329 0.477", "Mg 2.317 9.330 0.480", "Cd 4.627 -2.685 0.475", "Mg 6.937 9.339 0.474", "Cd 9.236 -2.682 0.465", "Cd 11.539 -6.669 0.470", "Mg -0.001 5.342 0.478", "Te 2.277 1.345 3.318", "Te 4.622 5.343 3.297", "Te 6.930 1.335 3.301", "Te 9.243 5.345 3.296", "Te 11.586 1.343 3.319", "Te -0.003 13.303 3.316", "Te 2.311 9.371 3.285", "Te 4.614 -2.704 3.315", "Te 6.906 9.362 3.274", "Te 9.242 -2.673 3.302", "Te 11.578 -6.653 3.310", "Te 0.006 5.301 3.278", "Cd 4.611 2.668 4.244", "Cd 6.931 6.690 4.244", "Cd 9.250 2.669 4.242", "Cd 11.558 6.677 4.256", "Mg 0.016 10.662 4.240", "Cd 2.308 -1.337 4.245", "Mg 4.615 10.655 4.237", "Cd 6.923 -1.341 4.243", "Cd 9.237 -5.349 4.256", "Cd 11.565 -1.340 4.242", "Mg -0.002 2.677 4.256", "Cd 2.301 6.685 4.227", "Te 4.622 2.672 7.081", "Te 6.965 6.692 7.082", "Te 9.245 2.670 7.079", "Te 11.549 6.710 7.100", "Te -0.005 10.673 7.038", "Te 2.275 -1.314 7.086", "Te 4.618 10.667 7.036", "Te 6.928 -1.345 7.080", "Te 9.268 -5.359 7.099", "Te 11.555 -1.377 7.082", "Te -0.031 2.653 7.057", "Te 2.313 6.669 7.066", "Mg -0.008 0.015 8.006", "Cd 2.290 3.992 8.013", "Cd 4.613 -0.007 8.020", "Cd 6.933 4.015 8.032", "Cd 9.250 -0.007 8.013", "Cd 11.559 4.020 8.019", "Cd -0.005 8.007 8.011", "Cd 2.309 12.005 8.008", "Cd 4.628 8.004 8.025", "Cd 6.934 -4.021 8.020", "Mg 9.247 8.006 8.029", "Mg 11.555 -4.019 8.005", "Te -0.005 0.008 10.806", "Te 2.340 4.015 10.853", "Te 4.622 -0.006 10.856", "Te 6.933 4.036 10.875", "Te 9.240 -0.005 10.850", "Te 11.520 4.027 10.858", "Te 0.004 8.008 10.847", "Te 2.303 12.003 10.845", "Te 4.651 7.983 10.866", "Te 6.925 -4.049 10.860", "Te 9.204 7.982 10.832", "Te 11.551 -4.012 10.806", "Cd 2.301 1.336 11.792", "Mg 4.625 5.337 11.781", "Cd 6.932 1.347 11.791", "Mg 9.232 5.348 11.788", "Cd 11.552 1.347 11.789", "Cd -0.008 13.349 11.797", "Cd 2.328 9.330 11.795", "Cd 4.625 -2.679 11.805", "Mg 6.936 9.316 11.792", "Cd 9.238 -2.684 11.783", "Cd 11.531 -6.681 11.779", "Cd -0.003 5.326 11.778", "Te 2.309 1.297 14.630", "Te 4.628 5.333 14.583", "Te 6.932 1.328 14.628", "Te 9.268 5.360 14.589", "Te 11.557 1.344 14.625", "Te -0.003 13.381 14.640", "Te 2.342 9.359 14.634", "Te 4.589 -2.690 14.647", "Te 6.899 9.348 14.593", "Te 9.240 -2.677 14.621", "Te 11.539 -6.704 14.619", "Te 0.004 5.331 14.614", "Cd 4.611 2.670 15.565", "Cd 6.937 6.673 15.562", "Cd 9.240 2.689 15.561", "Mg 11.547 6.662 15.560", "Cd 0.012 10.690 15.558", "Mg 2.311 -1.344 15.556", "Mg 4.632 10.670 15.566", "Cd 6.918 -1.348 15.571", "Cd 9.230 -5.353 15.570", "Cd 11.553 -1.332 15.565", "Cd -0.008 2.655 15.550", "Cd 2.322 6.673 15.556", "Te 4.646 2.682 18.404", "Te 6.963 6.658 18.405", "Te 9.208 2.689 18.399", "Te 11.512 6.690 18.360", "Te 0.001 10.676 18.397", "Te 2.308 -1.335 18.356", "Te 4.660 10.687 18.365", "Te 6.931 -1.371 18.411", "Te 9.209 -5.356 18.414", "Te 11.554 -1.331 18.400", "Te -0.003 2.668 18.388", "Te 2.327 6.677 18.394", "Cd -0.011 -0.013 19.321", "Cd 2.314 4.000 19.340", "Cd 4.617 -0.002 19.331", "Mg 6.926 4.016 19.325", "Cd 9.235 0.009 19.331", "Cd 11.542 4.016 19.324", "Cd 0.010 8.005 19.355", "Cd 2.331 12.004 19.332", "Cd 4.644 8.017 19.341", "Mg 6.934 -4.009 19.341", "Mg 9.240 8.005 19.333", "Cd 11.535 -4.010 19.336", "Te -0.006 -0.008 22.158", "Te 2.283 4.022 22.178", "Te 4.612 -0.008 22.170", "Te 6.923 4.011 22.124", "Te 9.246 0.000 22.170", "Te 11.548 4.001 22.161", "Te 0.040 7.986 22.198", "Te 2.314 11.966 22.169", "Te 4.627 8.048 22.186", "Te 6.934 -4.038 22.140", "Te 9.211 8.028 22.136", "Te 11.582 -3.985 22.175"]}, "run_times": ["r²SCAN relaxation of the perfect crystal, in the DFT code (2 atoms): 9 s on 8 vCPUs (AMD EPYC).", "r²SCAN relaxation and single point of the perfect alloy, in the DFT code, 3 runs (144 atoms): 838 to 1,900 s each on 16 vCPUs (Intel Xeon).", "r²SCAN relaxation and single point of the alloy, slipped on one plane, in the DFT code, 54 runs (144 atoms): 381 to 3,238 s each on 16 vCPUs (AMD EPYC, AMD EPYC 9755, Intel Xeon).", "HSE06 single points on r²SCAN's structures, in the DFT code (144 atoms): 409 s on one H100.", "PBEsol search for the perfect crystal's volume, in the DFT code (2 atoms): 4 s on 8 vCPUs (AMD EPYC).", "PBEsol single points on r²SCAN's structures, in the DFT code, 19 runs (144 atoms): 85 to 354 s each on 16 vCPUs (AMD EPYC, AMD EPYC 9755, Intel Xeon, Intel Xeon 6975P-C)."]}